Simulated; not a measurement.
{"material": "amorphous Sn₆₅Zn₂₂W₁₃ oxide", "nominal_atomic_percent": {"O": 65.64, "Sn": 22.34, "W": 4.47, "Zn": 7.56}, "how_its_cells_were_made": "The learned potential PET-MAD-S 1.6 cooled 6 melts of about 100 atoms (starting temperature 3400 to 3700 K) at 74 to 80 K/ps, with its pressure corrected to DFT's, to 45% of their starting temperature, and then to 300 K in a few ps. VASP, in r²SCAN+rVV10 without spin, then relaxed each glass's atoms and volume at 0 K. Springs kept the hot anions from pairing. So fast a quench leaves more disorder than a real glass has, and the composition may really crystallise or unmix.", "cell": "Number 5 of 6. One cell's values scatter about the glass's.", "atoms_in_the_cell": {"O": 66, "Sn": 23, "W": 4, "Zn": 8}, "structure": {"method": "A learned potential's quench, last relaxed in r²SCAN+rVV10 by our DFT code.", "cubic_cell_side_angstrom": 10.922, "positions_angstrom": {"O": [[3.57, 10.22, 8.69], [7.94, 1.53, 7.59], [7.02, 8.85, 5.7], [10.3, 4.35, 3.01], [10.77, 3.91, 0.08], [4.5, 5.07, 3.51], [0.15, 10.72, 7.83], [1.29, 9.89, 0.92], [2.93, 8.02, 10.38], [8.49, 4.27, 6.24], [0.29, 6.35, 1.23], [8.56, 9.84, 8.33], [5.66, 1.16, 2.65], [7.17, 4.13, 9.06], [5.92, 6.88, 10.35], [1.8, 5.66, 3.36], [10.63, 8.51, 9.55], [4.25, 2.17, 0.22], [2.27, 1.11, 6.76], [2.36, 5.52, 7.67], [6.57, 9.78, 0.35], [0.92, 9.88, 4.94], [7.23, 6.11, 4.69], [1.32, 0.7, 10.0], [6.04, 4.04, 0.84], [5.24, 4.74, 6.77], [3.11, 2.95, 3.18], [9.78, 5.09, 8.79], [3.84, 7.08, 1.82], [9.44, 10.23, 5.87], [6.77, 1.41, 10.33], [8.23, 9.41, 3.1], [4.7, 2.26, 8.21], [4.51, 1.42, 5.42], [1.19, 2.09, 1.31], [6.64, 7.15, 2.01], [1.19, 6.15, 9.83], [9.31, 10.75, 0.06], [2.92, 8.59, 3.65], [2.62, 6.84, 5.37], [10.64, 5.45, 5.34], [6.79, 0.46, 4.69], [0.27, 8.3, 3.0], [2.66, 3.72, 5.89], [9.28, 7.41, 4.33], [9.84, 2.02, 9.32], [7.43, 6.8, 7.58], [4.97, 7.34, 4.57], [2.04, 3.06, 8.85], [2.58, 4.42, 1.01], [10.72, 10.92, 2.76], [2.91, 0.33, 3.6], [8.78, 1.98, 4.59], [4.5, 4.68, 9.35], [10.6, 2.84, 6.93], [8.84, 6.0, 0.32], [6.02, 10.52, 7.55], [6.77, 3.53, 3.6], [5.57, 9.27, 3.0], [9.96, 7.66, 6.93], [1.55, 8.45, 7.51], [8.22, 1.5, 1.95], [3.99, 10.07, 0.89], [4.54, 7.35, 7.94], [0.76, 2.55, 4.23], [4.1, 9.77, 5.88]], "Sn": [[3.55, 3.89, 7.67], [4.23, 0.52, 7.29], [6.96, 5.74, 0.66], [5.26, 8.43, 1.02], [5.64, 3.02, 9.93], [8.32, 0.64, 9.41], [8.88, 3.4, 8.04], [2.61, 2.0, 4.88], [9.93, 9.46, 4.13], [2.36, 8.79, 5.7], [0.04, 0.61, 0.79], [10.07, 3.45, 5.01], [1.36, 3.7, 2.52], [5.91, 5.87, 8.38], [1.62, 9.87, 2.9], [10.75, 6.36, 3.22], [0.81, 1.65, 8.16], [2.62, 7.16, 8.63], [2.63, 10.05, 10.36], [8.69, 6.33, 6.08], [7.64, 10.74, 6.41], [6.95, 7.96, 3.89], [4.84, 10.79, 4.05]], "W": [[7.33, 1.87, 3.43], [10.28, 9.11, 7.98], [10.49, 5.5, 10.46], [3.61, 6.62, 3.67]], "Zn": [[4.37, 3.58, 1.87], [2.24, 6.38, 0.72], [5.9, 4.74, 4.98], [8.03, 10.27, 1.45], [5.41, 0.56, 0.72], [2.38, 2.81, 10.73], [5.59, 8.6, 6.97], [1.52, 5.33, 5.96]]}}, "density": {"method": "The volume that VASP's r²SCAN+rVV10 gave after the learned potential's quench.", "known_error": "It was 4% from the measured density (root mean square) in 45 oxide glasses and dense films.", "g_per_cm3": 6.43}, "thermal_conductivity": {"method": "Calculated by the harmonic theory of Allen and Feldman, in r²SCAN+rVV10 without spin, by our plane-wave PAW DFT code. That relaxed the cell's atoms again at its volume, to 0.003 eV/Å, and found its force constants by perturbation theory, at 500 eV and Γ. They were interpolated to 4×4×4 wavevectors, with the long-ranged forces of the Born charges. A mode's diffusivity sums its couplings to the others by the heat flux, and we gave that sum's delta function a Gaussian's standard deviation of 1 meV, which is four spacings of the lower half of the modes. The modes have Bose–Einstein statistics, and the structure is frozen at every temperature. Anharmonicity, the long free paths of sound waves, any electrons' heat and a film's interfaces are left out.", "known_error": "It usually reads low, and it failed its check on films. For about 55 bulk oxide glasses at room temperature, it gave a median 0.8 of the measured value, and 0.65 to 1.1 for eight in ten. About a quarter of those were measured as diffusivities, which we multiplied by our own heat capacities. For 19 oxide and nitride films the median was 0.8 too, but that range was 0.5 to 1.6, and it predicted the changes between one laboratory's films no better than assuming none. In–Zn and In–Ga–Zn oxides read 0.45 to 0.75, and no oxide of Hf or Zr could be checked. Other temperatures are nearly unchecked, and the cold values can be much lower still, as Si₃N₄'s was at 100 K.", "at_300_k_w_per_m_k": 0.745, "along_x_y_and_z_at_300_k_w_per_m_k": [0.724, 0.766, 0.746], "by_temperature_w_per_m_k": {"100 K": 0.404, "150 K": 0.539, "200 K": 0.633, "250 K": 0.699, "300 K": 0.745, "400 K": 0.803, "500 K": 0.835, "600 K": 0.854}}, "dielectric_response": {"method": "Perturbation theory in r²SCAN+rVV10 by our DFT code, on a shifted 2×2×2 mesh, with the ions' part from the harmonic modes at Γ. One soft mode can dominate that part in a cell.", "known_error": "These weren't themselves checked against measurements. In 356 oxide cells both constants were a median 2% above those of a method in VASP, whose static constant erred by about 25% against measured oxides. That one was 1.6 to 1.8 times too high for five of nine films with much La or Zr, and only 0.4 to 0.6 of the four highest measured constants, those of Nb₂O₅, SrTa₂O₆, LaLuO₃ and a bismuth borate.", "electronic_dielectric_constant": 4.18, "static_dielectric_constant": 14.2, "mean_born_charges_e": {"O": -2.06, "Sn": 4.16, "W": 5.57, "Zn": 2.27}}, "run_times": ["r²SCAN+rVV10 relaxation, perturbation theory with a field and Allen–Feldman sums in our DFT code (101 atoms): 707 s on 16 vCPUs (AMD EPYC)."]}